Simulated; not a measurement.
{"formula": "Ca2CmTaO6", "space_group": "Pc", "property": "relaxed structure and formation energy", "method": {"name": "r²SCAN", "program": "dft", "known_error": "On compounds of Pa to Cm in our tests, with or without rVV10, it missed over 50 measured formation enthalpies by 0.07 to 0.08 eV per atom and 147 volumes by 2.2% on average."}, "notes": ["DFT took every step of the relaxation. No distortion of lower symmetry was looked for, except any that an order of spins or orbitals brings, so the crystal may be unstable against one.", "The values with spin–orbit coupling rest on a further run, with no atom moved and the spins started along c. All the others leave it out. With Pa to Cm we haven't tested the coupling's effect on the formation energy against measurement, and it can differ much between functionals and between programs.", "The hull is built from a list of measured and predicted phases of these elements, in the same method. Most of those were relaxed by a learned potential and then loosely by DFT, which in a few left the potential's cell as it was.", "In our tests the cohesive energies of 22 transition metals missed by 0.4 eV per atom on average, and a compound carries its elements' errors in proportion.", "In our tests the cohesive energies of Th to Cm missed by up to 1 eV per atom.", "The density takes Cm's mass number as 247.", "A label such as Ca1 counts that element's sites, in the structure's order.", "Nearly all the compounds of Cm from which the hull is built are copies of like elements' compounds, so a missing competing phase is likelier than usual.", "Curium has no stable isotope, so this crystal is radioactive.", "In a wide-gap oxide of Ti, V, Nb, Ta, Mo or W, the gap in r²SCAN is typically 0 to 15% below the measured edge of absorption, by our tests.", "With spin–orbit coupling a gap in r²SCAN is usually too narrow, so it needn't be nearer the real one than the gap without.", "r²SCAN can choose the wrong magnetic order, or give one to a crystal that really has none."], "caution": "Some of these results are doubtful; see the notes after them.", "values": {"formation_energy_eV_per_atom": -3.386, "energy_above_hull_meV_per_atom": 0, "cohesive_energy_eV_per_atom": 6.68, "band_gap_eV": 3.82, "gap_is_direct": false, "least_direct_gap_eV": 4.32, "density_g_per_cm3": 7.52, "volume_Å3_per_atom": 13.34, "magnetic_order": "ferromagnetic", "kind_of_order_is_decided_in_this_method": false, "net_moment_μB_per_formula_unit": 7.0, "formation_energy_with_spin_orbit_eV_per_atom": -3.378, "band_gap_with_spin_orbit_eV": 3.27, "dimensions_of_bonding": 3, "is_polar": true, "nearest_neighbours_Å": {"Ta–O": 1.97, "Ca–O": 2.26, "Cm–O": 2.3}, "neighbours": {"Ca1": "8 O at 2.32 to 2.98 Å [1 more O at 3.44 Å]", "Ca2": "6 O at 2.26 to 2.34 Å [CaO₆ octahedron, angles 84 to 96°]", "Cm": "8 O at 2.30 to 3.06 Å [1 more O at 3.48 Å]", "Ta": "6 O at 1.97 to 2.02 Å [TaO₆ octahedron]", "O1 and O3": "1 Ta at 1.99 to 2.00 Å, 3 Ca (1 at 2.26 to 2.32 and 2 at 2.67 to 2.98 Å) and 1 Cm at 2.31 to 2.32 Å", "O2": "1 Ta at 1.97 Å, 2 Ca at 2.29 and 2.36 Å and 2 Cm at 2.71 and 2.81 Å", "O4 and O5": "1 Ta at 1.99 to 2.02 Å, 2 Ca at 2.32 to 2.41 Å and 1 Cm at 2.30 to 2.40 Å", "O6": "1 Ta at 2.01 Å, 2 Ca at 2.33 and 2.36 Å and 2 Cm at 2.54 and 3.06 Å"}, "shortest_distances_of_other_pairs_Å": {"Ca–Ca": 3.28, "Ca–Cm": 3.28, "Ca–Ta": 3.32, "Cm–Ta": 3.33}, "lowest_mixture_of_other_formulas": [{"formula": "Ca4Ta2O9", "space_group": "P2_1/c", "share_of_atoms": 0.75, "formation_energy_eV_per_atom": -3.342, "structure_is_from": "the Materials Project"}, {"formula": "Cm2O3", "space_group": "Ia-3", "share_of_atoms": 0.25, "formation_energy_eV_per_atom": -3.499, "structure_is_by_analogy": true}], "energy_above_that_mixture_meV_per_atom": -4}, "structure": {"cell": {"a": 5.592, "b": 5.879, "c": 9.828, "beta": 124.34}, "sites": [["Ca", "2a", 0, 0.1953, 0], ["Ca", "2a", 0.2295, 0.2463, 0.7463], ["Cm", "2a", 0.4567, 0.3099, 0.4905], ["Ta", "2a", 0.7294, 0.2471, 0.2452], ["O", "2a", 0.0807, 0.0734, 0.3046], ["O", "2a", 0.3904, 0.428, 0.1938], ["O", "2a", 0.4944, 0.0392, 0.6741], ["O", "2a", 0.6207, 0.3049, 0.0179], ["O", "2a", 0.8325, 0.1909, 0.4751], ["O", "2a", 0.9812, 0.4741, 0.8209]], "relaxed_in": "r²SCAN", "before_relaxation": {"source": "a guess, made by putting other elements into another crystal's structure, with its cell estimated from like compounds, by learned potentials and a fit to DFT's volumes", "space_group": "Pc", "cell": {"a": 5.589, "b": 5.876, "c": 9.834, "beta": 124.33}, "sites": [["Ca", "2a", 0, 0.1954, 0], ["Ca", "2a", 0.2297, 0.2448, 0.7469], ["Cm", "2a", 0.454, 0.3125, 0.4889], ["Ta", "2a", 0.7302, 0.2463, 0.2473], ["O", "2a", 0.0863, 0.074, 0.3105], ["O", "2a", 0.3908, 0.4269, 0.1971], ["O", "2a", 0.4986, 0.044, 0.6728], ["O", "2a", 0.6222, 0.3117, 0.0203], ["O", "2a", 0.8244, 0.1882, 0.4764], ["O", "2a", 0.9894, 0.4773, 0.8268]]}}, "notes_on_the_results": {"notes": ["Another state ties with parallel spins, which are shown by convention.", "The lowest orders that were compared lie within 1 meV per magnetic atom of each other, so in this method the crystal would order only below about 10 K, if at all, unless other pairs of spins couple more strongly.", "Through its 8 O, Ca1 shares faces with 1 Ca and 1 Ta, edges with 2 Ca, 4 Cm and 2 Ta, and corners with 5 Ca, 2 Cm and 1 Ta. Through its 6 O, Ca2 shares faces with 1 Ca and 1 Cm, edges with 2 Ca and 2 Cm, and corners with 1 Ca (Ca–O–Ca 111°), 1 Cm and 6 Ta. Through its 8 O, Cm shares faces with 1 Ca and 1 Ta, edges with 6 Ca and 2 Ta, and corners with 3 Ca, 4 Cm and 1 Ta. Through its 6 O, Ta shares faces with 1 Ca and 1 Cm, edges with 2 Ca and 2 Cm, and corners with 7 Ca and 1 Cm.", "The formation energy is relative to fcc Ca, antiferromagnetic distorted double hcp Cm, bcc Ta and O₂ molecules.", "Another structure of this formula, one built by analogy with a form of Ca₂GdTaO₆, in space group P2_1/c, lies 36 meV per atom above the crystal.", "The relaxed crystal is itself among the listed phases, one built by analogy with a form of Ca₂NdTaO₆.", "The magnetic order is undecided, since the lowest states are too close to rank with confidence.", "The gap depends on the order: in r²SCAN and on the same k-points, another state, with opposed spins and no net moment, has a gap that is 0.20 eV wider.", "The band gap runs from the top of the valence bands at the zone-boundary point k = (0.5, 0, 0) in the majority spin to the bottom of the conduction bands at Γ in the other. The least direct gap within one spin lies at Γ. Here k is in the reciprocal axes of the conventional cell."]}, "run_times": {"relaxation_and_ground_state": ["r²SCAN single point, 4 runs (20 atoms, spin-polarised): from 61 s (36 k-points, light settings) to 1.9 min (36 k-points) on 4 vCPUs (Intel Xeon), summing to 5.4 min.", "r²SCAN single point, 13 runs (spin-polarised): from 21 s (20 atoms, 36 k-points, light settings) to 1.7 min (20 atoms, 150 k-points) on 16 vCPUs, summing to 9.8 min.", "r²SCAN relaxation (20 atoms, 36 k-points, spin-polarised, 9 steps): 2.9 min on 16 vCPUs (Intel Xeon).", "r²SCAN single point with band energies, 4 runs (20 atoms, spin-polarised): from 58 s (24 k-points, bands at 20 k-points) to 2.0 min (150 k-points, bands at 31 k-points) on 16 vCPUs, summing to 6.8 min.", "r²SCAN+SOC single point with band energies, 2 runs (20 atoms, 24 k-points): 3.4 min (bands at 20 k-points) and 32 min (with a search for the band edges over many further k-points) on 16 vCPUs (Intel Xeon).", "Together these used 15 vCPU-hours."]}}